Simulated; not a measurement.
{"series": "Core levels of the compounds M(OEt)4, as free molecules", "what_changes": "the central atom M", "about": "These values are gathered from the members' own records, and the series may have further members that aren't given here. A pair of members is compared in the methods that have both. The methods disagree on it if two put it in opposite orders, each by more than any stated margin, and it's otherwise too close to tell if one is within that margin. Signs are counted likewise. A percentage is null where the mean size is within the margin. Agreement between methods doesn't show that they're right.", "quantities": [{"quantity": "C 1s binding energy from the vacuum level, in eV", "methods_and_checks": ["Plane-wave PAW DFT in VASP 6.6.1, as the difference of total energies with and without a core hole, corrected on a surface for the hole's periodic images. Each functional takes the same structure, which r²SCAN+rVV10 in our DFT code relaxed, mostly from a learned potential's proposal. Each element's binding energies are tied to one measured line, so the functionals' agreement on their size shows little, and it's their changes between members that test them. The runs have a frozen core, and on our test molecules r²SCAN's 2p shifts of Al, Si, P and S were on average 6 to 7% larger than all-electron PySCF's, by up to 0.6 eV, and some metals' were off by as large a share or more. A small shift whose initial- and final-state parts nearly cancel can be off by a larger one. A member with unlike atoms of an element gives the sort that its note names. Unless the quantity names an element, that atom can be of another element from one member to the next, as the one that binds comes first. Outside metals each face has its own zero, its vacuum level, so a change of binding energy between faces includes that of their potentials, and spectra wouldn't show it as it stands. Members can differ in their site and coverage, and their own records have the known errors."], "members": [{"member": "Si(OEt)4", "note": "1s of C bonded to 3 H and C", "r²SCAN": 290.43, "HSE06": 290.44, "RPBE": 290.38, "PBEsol": 290.44}, {"member": "Ti(OEt)4", "note": "1s of C bonded to 3 H and C", "r²SCAN": 290.4, "HSE06": 290.43, "RPBE": 290.35, "PBEsol": 290.41}, {"member": "Ge(OEt)4", "note": "1s of C bonded to 3 H and C", "r²SCAN": 290.43, "HSE06": 290.46, "RPBE": 290.38, "PBEsol": 290.44}, {"member": "Zr(OEt)4", "note": "1s of C bonded to 3 H and C; its sort is unchecked against measurements", "r²SCAN": 290.32, "HSE06": 290.34, "RPBE": 290.27, "PBEsol": 290.34}, {"member": "Hf(OEt)4", "note": "1s of C bonded to 3 H and C; its sort is unchecked against measurements", "r²SCAN": 290.35, "HSE06": 290.37, "RPBE": 290.3, "PBEsol": 290.36}], "agreement": {"margin": 0.1, "all methods": {"on_each_member's_sign": {"agree": 5, "disagree": 0}, "on_each_pair's_order": {"agree": 0, "disagree": 0, "too_close_to_tell": 10}}, "HSE06 against r²SCAN": {"on_each_member's_sign": {"agree": 5, "disagree": 0}, "on_each_pair's_order": {"agree": 1, "disagree": 0, "too_close_to_tell": 9}, "mean_difference": 0.022, "mean_absolute_difference_as_percent_of_the_mean_size": 0.0, "mean_absolute_difference_in_changes_between_members_as_percent_of_their_mean_size": null}, "RPBE against r²SCAN": {"on_each_member's_sign": {"agree": 5, "disagree": 0}, "on_each_pair's_order": {"agree": 2, "disagree": 0, "too_close_to_tell": 8}, "mean_difference": -0.05, "mean_absolute_difference_as_percent_of_the_mean_size": 0.0, "mean_absolute_difference_in_changes_between_members_as_percent_of_their_mean_size": null}, "PBEsol against r²SCAN": {"on_each_member's_sign": {"agree": 5, "disagree": 0}, "on_each_pair's_order": {"agree": 0, "disagree": 0, "too_close_to_tell": 10}, "mean_difference": 0.012, "mean_absolute_difference_as_percent_of_the_mean_size": 0.0, "mean_absolute_difference_in_changes_between_members_as_percent_of_their_mean_size": null}}}, {"quantity": "O 1s binding energy from the vacuum level, in eV", "methods_and_checks": ["Plane-wave PAW DFT in VASP 6.6.1, as the difference of total energies with and without a core hole, corrected on a surface for the hole's periodic images. Each functional takes the same structure, which r²SCAN+rVV10 in our DFT code relaxed, mostly from a learned potential's proposal. Each element's binding energies are tied to one measured line, so the functionals' agreement on their size shows little, and it's their changes between members that test them. The runs have a frozen core, and on our test molecules r²SCAN's 2p shifts of Al, Si, P and S were on average 6 to 7% larger than all-electron PySCF's, by up to 0.6 eV, and some metals' were off by as large a share or more. A small shift whose initial- and final-state parts nearly cancel can be off by a larger one. A member with unlike atoms of an element gives the sort that its note names. Unless the quantity names an element, that atom can be of another element from one member to the next, as the one that binds comes first. Outside metals each face has its own zero, its vacuum level, so a change of binding energy between faces includes that of their potentials, and spectra wouldn't show it as it stands. Members can differ in their site and coverage, and their own records have the known errors."], "members": [{"member": "Si(OEt)4", "note": "1s of O bonded to C and Si", "r²SCAN": 537.56, "HSE06": 537.54, "RPBE": 537.43, "PBEsol": 537.66}, {"member": "Ti(OEt)4", "note": "1s of O bonded to C and Ti", "r²SCAN": 536.58, "HSE06": 536.6, "RPBE": 536.45, "PBEsol": 536.69}, {"member": "Ge(OEt)4", "note": "1s of O bonded to C and Ge", "r²SCAN": 537.37, "HSE06": 537.39, "RPBE": 537.25, "PBEsol": 537.48}, {"member": "Zr(OEt)4", "note": "1s of O bonded to C and Zr; its sort is unchecked against measurements", "r²SCAN": 536.5, "HSE06": 536.49, "RPBE": 536.37, "PBEsol": 536.61}, {"member": "Hf(OEt)4", "note": "1s of O bonded to C and Hf; its sort is unchecked against measurements", "r²SCAN": 536.56, "HSE06": 536.55, "RPBE": 536.44, "PBEsol": 536.68}], "agreement": {"margin": 0.1, "all methods": {"on_each_member's_sign": {"agree": 5, "disagree": 0}, "on_each_pair's_order": {"agree": 7, "disagree": 0, "too_close_to_tell": 3}}, "HSE06 against r²SCAN": {"on_each_member's_sign": {"agree": 5, "disagree": 0}, "on_each_pair's_order": {"agree": 7, "disagree": 0, "too_close_to_tell": 3}, "mean_difference": 0.0, "mean_absolute_difference_as_percent_of_the_mean_size": 0.0, "mean_absolute_difference_in_changes_between_members_as_percent_of_their_mean_size": 3.8}, "RPBE against r²SCAN": {"on_each_member's_sign": {"agree": 5, "disagree": 0}, "on_each_pair's_order": {"agree": 7, "disagree": 0, "too_close_to_tell": 3}, "mean_difference": -0.126, "mean_absolute_difference_as_percent_of_the_mean_size": 0.0, "mean_absolute_difference_in_changes_between_members_as_percent_of_their_mean_size": 1.0}, "PBEsol against r²SCAN": {"on_each_member's_sign": {"agree": 5, "disagree": 0}, "on_each_pair's_order": {"agree": 7, "disagree": 0, "too_close_to_tell": 3}, "mean_difference": 0.11, "mean_absolute_difference_as_percent_of_the_mean_size": 0.0, "mean_absolute_difference_in_changes_between_members_as_percent_of_their_mean_size": 1.4}}}]}